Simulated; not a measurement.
{"material": "amorphous La₅₉Al₃₁Hf₁₀ oxide", "family": "amorphous high-κ oxides", "design": {"base": "La", "second": "Hf", "second_percent": 10, "third": "Al", "third_percent": 31, "fourth": null, "fourth_percent": 0, "nitrogen": 0}, "nominal_atomic_percent": {"Al": 12.16, "Hf": 3.92, "La": 23.14, "O": 60.78}, "method": "One cell of this glass, which learned potentials quenched from the melt and DFT then relaxed. One cell's values scatter about the glass's. Springs kept the hot anions from pairing. So fast a quench leaves more disorder than a real glass has, and the composition may really crystallise or unmix. VASP then calculated the cells in r²SCAN+rVV10 at one k-point, without spin. A learned potential proposes how the ions follow a strain or a field, and directions in which it slides are pinned. That can leave one cell's modulus a fifth too high. The moduli are Voigt's averages, an upper bound. Neighbours are counted within 1.32 times the cation's usual distance to its three nearest anions, and their means are over the cations. The mean bond length averages each kind of bond's median. The formation energy is from the elements' crystals and molecules, with no correction. The electrons' responses are plain r²SCAN's. The spectrum is of independent electrons on a finer mesh, with the empty bands raised by HSE06's shift. Tauc's line is fitted where α is 30,000 to 200,000 per cm, and no gap is given where it ends well below the cells' lowest transitions. The index is at 633 nm, from ε∞ in a finite field, with that spectrum's dispersion.", "check_against_measurements": {"summary": "Against measurements on dense films and bulk glasses of oxides and oxynitrides, this method's mean error, and its root-mean-square error in a change, were: density 1% low and 5% (45 cases); Young's modulus 18% low and 21% (29 cases); index 1% high and 3% (34 cases); dielectric constant κ 3% low and 37% (76 cases); Tauc gap 13% low and 23% (31 cases, and 1 with no value). Over amorphous materials of all sorts, they were 1% high and 2% for 50 bond lengths, and 1% high and 13% for 53 coordination numbers. No formation energy or thermal conductivity was compared.", "properties": {"density": {"bar": "met", "least_change_taken_as_resolved": "12%"}, "Young's modulus": {"bar": "missed, with an error in a change of 21% (23% among films), against a bar of 11% and 64% for predicting no change", "least_change_taken_as_resolved": "26%"}, "refractive index": {"bar": "missed, with an error in a change of 4.1% among films, against a bar of 3.5% and 19% for predicting no change", "least_change_taken_as_resolved": "7%"}, "dielectric constant κ": {"bar": "missed, with an error in a change of 37% (45% among films), against a bar of 15% and 90% for predicting no change", "least_change_taken_as_resolved": "57%"}, "Tauc gap": {"bar": "missed, with an error in a change of 23%, against a bar of 9% and 39% for predicting no change", "least_change_taken_as_resolved": "26%"}, "mean bond length": {"bar": "missed, with an error in a change of 2.7% among films, against a bar of 2% and 22% for predicting no change", "least_change_taken_as_resolved": "4%"}, "mean coordination number": {"bar": "missed, with an error in a change of 13% (15% among films), against a bar of 10% and 69% for predicting no change", "least_change_taken_as_resolved": "17%"}}}, "known_limit": "In the comparison with measurements, five of nine films with much La or Zr had a calculated κ of 1.6 to 1.8 times the measured one, though two of LaLuO₃ had a third too little. So a rise in κ that comes from adding either may not be real.", "atoms_in_the_cell": {"Al": 12, "Hf": 4, "La": 22, "O": 59}, "density_g_per_cm3": 5.818, "youngs_modulus_gpa": 89.844, "mean_coordination": 5.921, "mean_bond_length_angstrom": 2.294, "formation_energy_ev_per_atom": -3.584, "static_dielectric_constant": 18.834, "refractive_index": 1.962, "tauc_gap_ev": 5.251, "bulk_modulus_gpa": 89.473, "shear_modulus_gpa": 33.709, "electronic_dielectric_constant": 3.748, "hse06_gap_between_levels_at_gamma_ev": 4.863, "failures": [], "structure_from_the_learned_potential": {"cubic_cell_side_angstrom": 11.297, "positions_angstrom": {"Al": [[0.151, 1.855, 8.188], [9.736, 3.261, 10.288], [6.532, 2.412, 5.504], [5.873, 3.552, 8.294], [5.055, 6.456, 8.027], [5.502, 6.73, 3.003], [4.01, 1.451, 2.134], [10.921, 9.336, 0.87], [9.061, 0.113, 10.687], [6.477, 10.702, 5.184], [6.102, 3.681, 2.865], [9.657, 7.527, 2.288]], "Hf": [[0.592, 10.326, 6.032], [3.869, 11.124, 10.886], [1.664, 0.191, 3.294], [2.845, 7.215, 10.237]], "La": [[8.762, 0.508, 7.259], [3.612, 8.514, 5.877], [0.613, 1.752, 0.643], [2.467, 8.467, 2.257], [7.367, 5.854, 11.135], [9.207, 11.204, 3.219], [0.239, 5.653, 0.421], [4.495, 4.818, 5.432], [6.355, 9.557, 9.017], [6.722, 1.87, 0.272], [1.854, 4.712, 7.676], [0.294, 2.691, 5.14], [6.709, 9.187, 1.458], [0.209, 6.528, 4.853], [7.604, 7.869, 5.553], [3.673, 3.873, 10.563], [3.533, 0.985, 6.95], [8.867, 4.56, 7.108], [9.162, 4.5, 2.847], [1.162, 10.045, 9.412], [2.416, 4.636, 2.8], [10.539, 7.45, 8.42]], "O": [[6.928, 3.79, 4.434], [6.17, 3.673, 10.033], [2.526, 6.539, 0.853], [5.551, 2.042, 2.643], [11.214, 1.35, 3.085], [9.352, 6.213, 1.141], [11.193, 0.112, 7.887], [11.153, 5.657, 7.163], [9.247, 4.811, 9.617], [6.966, 6.774, 2.065], [1.914, 5.376, 9.872], [6.112, 5.137, 7.506], [0.1, 7.781, 2.046], [7.256, 9.801, 3.867], [11.131, 8.507, 6.436], [2.053, 0.624, 10.423], [10.136, 11.15, 5.34], [4.886, 4.986, 2.885], [1.657, 9.666, 4.365], [7.305, 10.036, 6.636], [1.57, 2.395, 7.364], [3.609, 6.208, 7.026], [3.398, 11.083, 2.051], [7.358, 0.955, 5.038], [8.287, 0.295, 1.009], [4.803, 2.495, 5.6], [1.973, 4.353, 5.204], [3.124, 9.188, 10.889], [1.88, 3.703, 0.726], [2.51, 6.898, 4.113], [1.63, 0.75, 5.252], [7.027, 2.621, 7.247], [2.576, 2.09, 2.914], [8.418, 10.556, 9.297], [5.821, 10.787, 11.294], [2.282, 10.139, 7.153], [0.191, 5.041, 2.822], [7.193, 3.885, 1.521], [5.515, 8.023, 7.453], [5.612, 6.862, 4.765], [4.234, 1.788, 0.376], [4.744, 8.18, 2.413], [0.015, 2.672, 9.712], [9.284, 9.168, 1.736], [4.452, 11.194, 8.994], [7.016, 8.041, 10.673], [0.022, 8.275, 10.746], [10.141, 2.499, 7.161], [9.328, 7.019, 3.926], [4.771, 10.564, 5.512], [4.111, 3.3, 8.294], [10.144, 3.457, 0.701], [1.77, 7.808, 8.701], [4.588, 6.34, 9.735], [0.717, 10.388, 1.865], [8.757, 1.797, 10.089], [10.664, 10.859, 11.05], [9.907, 4.362, 5.022], [8.615, 6.9, 7.312]]}}, "structure_relaxed_by_dft": {"cubic_cell_side_angstrom": 11.287, "positions_angstrom": {"Al": [[0.145, 1.848, 8.189], [9.73, 3.27, 10.276], [6.523, 2.412, 5.496], [5.866, 3.536, 8.292], [5.057, 6.434, 8.029], [5.507, 6.713, 3.0], [4.003, 1.444, 2.137], [10.923, 9.331, 0.85], [9.058, 0.123, 10.671], [6.461, 10.687, 5.175], [6.098, 3.68, 2.865], [9.658, 7.54, 2.284]], "Hf": [[0.574, 10.33, 6.027], [3.868, 11.117, 10.885], [1.663, 0.183, 3.28], [2.867, 7.208, 10.234]], "La": [[8.738, 0.523, 7.265], [3.577, 8.5, 5.914], [0.598, 1.743, 0.642], [2.47, 8.457, 2.254], [7.364, 5.843, 11.106], [9.165, 11.189, 3.221], [0.233, 5.649, 0.399], [4.481, 4.823, 5.427], [6.34, 9.552, 9.008], [6.714, 1.874, 0.273], [1.843, 4.672, 7.675], [0.281, 2.68, 5.129], [6.696, 9.16, 1.451], [0.225, 6.522, 4.863], [7.6, 7.863, 5.549], [3.657, 3.872, 10.559], [3.529, 0.977, 6.961], [8.855, 4.561, 7.101], [9.154, 4.528, 2.831], [1.176, 10.029, 9.392], [2.414, 4.626, 2.788], [10.537, 7.42, 8.424]], "O": [[6.922, 3.792, 4.435], [6.176, 3.671, 10.029], [2.534, 6.516, 0.856], [5.541, 2.047, 2.641], [11.192, 1.331, 3.072], [9.348, 6.231, 1.133], [11.165, 0.109, 7.887], [11.143, 5.639, 7.16], [9.264, 4.838, 9.614], [6.978, 6.755, 2.07], [1.882, 5.403, 9.85], [6.11, 5.116, 7.495], [0.109, 7.787, 2.016], [7.237, 9.778, 3.858], [11.138, 8.502, 6.45], [2.057, 0.624, 10.4], [10.118, 11.157, 5.338], [4.88, 4.984, 2.866], [1.607, 9.645, 4.352], [7.297, 10.024, 6.626], [1.57, 2.365, 7.358], [3.602, 6.18, 7.041], [3.41, 11.063, 2.06], [7.339, 0.951, 5.023], [8.301, 0.326, 1.01], [4.794, 2.502, 5.607], [1.953, 4.356, 5.204], [3.134, 9.176, 10.888], [1.868, 3.703, 0.718], [2.53, 6.899, 4.142], [1.633, 0.739, 5.234], [7.013, 2.597, 7.246], [2.554, 2.086, 2.887], [8.401, 10.558, 9.287], [5.821, 10.782, 0.004], [2.27, 10.147, 7.147], [0.206, 5.053, 2.817], [7.193, 3.873, 1.522], [5.487, 8.014, 7.468], [5.623, 6.845, 4.763], [4.227, 1.789, 0.382], [4.745, 8.161, 2.408], [0.024, 2.686, 9.705], [9.281, 9.173, 1.726], [4.464, 11.185, 8.987], [6.99, 8.024, 10.66], [0.021, 8.258, 10.711], [10.134, 2.51, 7.167], [9.338, 7.033, 3.926], [4.758, 10.543, 5.518], [4.101, 3.289, 8.304], [10.123, 3.462, 0.707], [1.83, 7.833, 8.687], [4.604, 6.313, 9.742], [0.763, 10.379, 1.812], [8.755, 1.804, 10.063], [10.66, 10.846, 11.026], [9.881, 4.345, 5.012], [8.599, 6.898, 7.32]]}}, "run_times": ["melt and quench on the learned potential PET-MAD-S 1.6, 6 runs (97 to 102 atoms): 4,684 to 8,498 s each on 4 vCPUs (AMD EPYC, Intel Xeon).", "r²SCAN+rVV10 relaxation in VASP, 6 runs (97 to 102 atoms): 377 to 612 s each on 16 vCPUs (AMD EPYC, Intel Xeon).", "r²SCAN response to a field in VASP, 4 runs (97 to 102 atoms): 1,738 to 3,495 s each on 16 vCPUs (AMD EPYC, Intel Xeon).", "r²SCAN+rVV10 force constants in VASP, 4 runs (97 to 102 atoms): 718 to 1,553 s each on 16 vCPUs (AMD EPYC, Intel Xeon).", "r²SCAN+rVV10 elastic constants in VASP, 6 runs (97 to 102 atoms): 1,511 to 2,624 s each on 16 vCPUs (AMD EPYC, Intel Xeon).", "HSE06 levels in VASP, 4 runs (97 to 102 atoms): 308 to 619 s each on 16 vCPUs (AMD EPYC, Intel Xeon).", "r²SCAN optical spectrum in VASP, 4 runs (97 to 102 atoms): 897 to 1,703 s each on 16 vCPUs (AMD EPYC, Intel Xeon).", "r²SCAN response to a field in VASP (again, by damped steps, as the Born charges had missed their sum rule) (102 atoms): 2,499 s on 16 vCPUs (Intel Xeon)."]}